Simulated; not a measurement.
{"formula": "C18H18ClN3O4", "space_group": "P1", "property": "electric field gradients and quadrupole couplings", "method": {"name": "r²SCAN+rVV10", "program": "dft", "known_error": "In our tests on 74 crystals, 83 quadrupole couplings of various elements lay typically 10% from the measured ones, and within 25% four times in five, though small ones can be far off."}, "notes": ["The gradients are for atoms at rest. Vzz is the tensor's principal value of largest size. A coupling is the size of eQVzz/h, for the isotope's tabulated quadrupole moment Q (Stone, IAEA, INDC(NDS)-0833, 2021). A site's number counts its element's sites in the structure's order.", "Our tests had no ²H, and no ¹⁴N in a molecule. Where water or a CH₃, NH₃ or NH₄ group turns, a measured coupling is an average, and can be far smaller.", "The remaining notes are on the crystal's structure and ground state.", "In a crystal of molecules, the gap in r²SCAN+rVV10 was typically 35 to 45% narrower than by G₀W₀ in our tests."], "caution": "Some of these results are doubtful; see the notes after them.", "values": {"sites": {"C1": {"Vzz_1e21_V_per_m2": 3.3, "asymmetry": 0.52}, "C2": {"Vzz_1e21_V_per_m2": 2.53, "asymmetry": 0.34}, "C3": {"Vzz_1e21_V_per_m2": -3.38, "asymmetry": 0.62}, "C4": {"Vzz_1e21_V_per_m2": 2.9, "asymmetry": 0.16}, "C5": {"Vzz_1e21_V_per_m2": 2.81, "asymmetry": 0.08}, "C6": {"Vzz_1e21_V_per_m2": 2.51, "asymmetry": 0.23}, "C7": {"Vzz_1e21_V_per_m2": 2.83, "asymmetry": 0.4}, "C8": {"Vzz_1e21_V_per_m2": 4.56, "asymmetry": 0.18}, "C9": {"Vzz_1e21_V_per_m2": 2.85, "asymmetry": 0.11}, "C10": {"Vzz_1e21_V_per_m2": 3.12, "asymmetry": 0.23}, "C11": {"Vzz_1e21_V_per_m2": 2.92, "asymmetry": 0.17}, "C12": {"Vzz_1e21_V_per_m2": -2.36, "asymmetry": 0.92}, "C13": {"Vzz_1e21_V_per_m2": 3.47, "asymmetry": 0.6}, "C14": {"Vzz_1e21_V_per_m2": 2.14, "asymmetry": 0.31}, "C15": {"Vzz_1e21_V_per_m2": 2.71, "asymmetry": 0.21}, "C16": {"Vzz_1e21_V_per_m2": 2.65, "asymmetry": 0.48}, "C17": {"Vzz_1e21_V_per_m2": 2.38, "asymmetry": 0.27}, "C18": {"Vzz_1e21_V_per_m2": 3.0, "asymmetry": 0.15}, "H1": {"Vzz_1e21_V_per_m2": 2.9, "asymmetry": 0.07, "isotope": "2H", "quadrupole_coupling_size_MHz": 0.2, "highest_NQR_line_MHz": 0.154}, "H2": {"Vzz_1e21_V_per_m2": 2.88, "asymmetry": 0.05, "isotope": "2H", "quadrupole_coupling_size_MHz": 0.199, "highest_NQR_line_MHz": 0.152}, "H3": {"Vzz_1e21_V_per_m2": 2.68, "asymmetry": 0.08, "isotope": "2H", "quadrupole_coupling_size_MHz": 0.185, "highest_NQR_line_MHz": 0.143}, "H4": {"Vzz_1e21_V_per_m2": 2.64, "asymmetry": 0.05, "isotope": "2H", "quadrupole_coupling_size_MHz": 0.183, "highest_NQR_line_MHz": 0.139}, "H5": {"Vzz_1e21_V_per_m2": 3.39, "asymmetry": 0.17, "isotope": "2H", "quadrupole_coupling_size_MHz": 0.234, "highest_NQR_line_MHz": 0.186}, "H6": {"Vzz_1e21_V_per_m2": 2.73, "asymmetry": 0.25, "isotope": "2H", "quadrupole_coupling_size_MHz": 0.189, "highest_NQR_line_MHz": 0.153}, "H7": {"Vzz_1e21_V_per_m2": 2.85, "asymmetry": 0.05, "isotope": "2H", "quadrupole_coupling_size_MHz": 0.197, "highest_NQR_line_MHz": 0.15}, "H8": {"Vzz_1e21_V_per_m2": 2.59, "asymmetry": 0.09, "isotope": "2H", "quadrupole_coupling_size_MHz": 0.179, "highest_NQR_line_MHz": 0.138}, "H9": {"Vzz_1e21_V_per_m2": 2.87, "asymmetry": 0.08, "isotope": "2H", "quadrupole_coupling_size_MHz": 0.198, "highest_NQR_line_MHz": 0.152}, "H10": {"Vzz_1e21_V_per_m2": 2.66, "asymmetry": 0.1, "isotope": "2H", "quadrupole_coupling_size_MHz": 0.184, "highest_NQR_line_MHz": 0.142}, "H11": {"Vzz_1e21_V_per_m2": 2.87, "asymmetry": 0.06, "isotope": "2H", "quadrupole_coupling_size_MHz": 0.199, "highest_NQR_line_MHz": 0.152}, "H12": {"Vzz_1e21_V_per_m2": 2.82, "asymmetry": 0.06, "isotope": "2H", "quadrupole_coupling_size_MHz": 0.195, "highest_NQR_line_MHz": 0.15}, "H13": {"Vzz_1e21_V_per_m2": 3.1, "asymmetry": 0.22, "isotope": "2H", "quadrupole_coupling_size_MHz": 0.214, "highest_NQR_line_MHz": 0.172}, "H14": {"Vzz_1e21_V_per_m2": 2.89, "asymmetry": 0.06, "isotope": "2H", "quadrupole_coupling_size_MHz": 0.2, "highest_NQR_line_MHz": 0.153}, "H15": {"Vzz_1e21_V_per_m2": 2.64, "asymmetry": 0.1, "isotope": "2H", "quadrupole_coupling_size_MHz": 0.183, "highest_NQR_line_MHz": 0.142}, "H16": {"Vzz_1e21_V_per_m2": 2.89, "asymmetry": 0.06, "isotope": "2H", "quadrupole_coupling_size_MHz": 0.2, "highest_NQR_line_MHz": 0.153}, "H17": {"Vzz_1e21_V_per_m2": 2.59, "asymmetry": 0.07, "isotope": "2H", "quadrupole_coupling_size_MHz": 0.179, "highest_NQR_line_MHz": 0.137}, "H18": {"Vzz_1e21_V_per_m2": 2.93, "asymmetry": 0.06, "isotope": "2H", "quadrupole_coupling_size_MHz": 0.202, "highest_NQR_line_MHz": 0.155}, "O1": {"Vzz_1e21_V_per_m2": -16.2, "asymmetry": 0.98, "isotope": "17O", "quadrupole_coupling_size_MHz": 10.0, "highest_NQR_line_MHz": 2.66}, "O2": {"Vzz_1e21_V_per_m2": -15.0, "asymmetry": 0.26, "isotope": "17O", "quadrupole_coupling_size_MHz": 9.26, "highest_NQR_line_MHz": 2.74}, "O3": {"Vzz_1e21_V_per_m2": 16.5, "asymmetry": 0.61, "isotope": "17O", "quadrupole_coupling_size_MHz": 10.2, "highest_NQR_line_MHz": 2.89}, "O4": {"Vzz_1e21_V_per_m2": -12.7, "asymmetry": 0.66, "isotope": "17O", "quadrupole_coupling_size_MHz": 7.86, "highest_NQR_line_MHz": 2.2}, "N1": {"Vzz_1e21_V_per_m2": -9.0, "asymmetry": 0.29, "isotope": "14N", "quadrupole_coupling_size_MHz": 4.45, "highest_NQR_line_MHz": 3.65}, "N2": {"Vzz_1e21_V_per_m2": -10.9, "asymmetry": 0.29, "isotope": "14N", "quadrupole_coupling_size_MHz": 5.4, "highest_NQR_line_MHz": 4.43}, "N3": {"Vzz_1e21_V_per_m2": -7.74, "asymmetry": 0.82, "isotope": "14N", "quadrupole_coupling_size_MHz": 3.83, "highest_NQR_line_MHz": 3.65}, "Cl": {"Vzz_1e21_V_per_m2": 35.1, "asymmetry": 0.12, "Vzz_axis": "towards a neighbouring C", "isotope": "35Cl", "quadrupole_coupling_size_MHz": 69.3, "highest_NQR_line_MHz": 34.7}}}, "structure": {"cell": {"a": 4.649, "b": 5.452, "c": 16.868, "alpha": 97.55, "beta": 96.84, "gamma": 94.16}, "sites": [["C", "1a", 0, 0, 0], ["C", "1a", -0.0222, 0.6436, 0.8008], ["C", "1a", 0.0056, 0.9517, 0.705], ["C", "1a", 0.0605, 0.7031, 0.4257], ["C", "1a", 0.1195, 0.344, 0.2967], ["C", "1a", 0.2461, 0.7533, 0.3701], ["C", "1a", 0.2772, 0.5749, 0.3051], ["C", "1a", 0.4797, 0.6447, 0.2475], ["C", "1a", 0.5267, 0.7057, 0.6052], ["C", "1a", 0.6295, 0.6159, 0.6753], ["C", "1a", 0.6626, 0.9213, 0.5854], ["C", "1a", 0.7126, 0.4667, 0.1417], ["C", "1a", 0.7546, 0.3676, 0.9598], ["C", "1a", 0.871, 0.7372, 0.7268], ["C", "1a", 0.9034, 0.4717, 0.4174], ["C", "1a", 0.9204, 0.2615, 0.0296], ["C", "1a", 0.9032, 0.0448, 0.6352], ["C", "1a", 0.9334, 0.2938, 0.3527], ["H", "1a", 0.0097, 0.214, 0.621], ["H", "1a", 0.0368, 0.8447, 0.4754], ["H", "1a", 0.1011, 0.0071, 0.9451], ["H", "1a", 0.1221, 0.3788, 0.0512], ["H", "1a", 0.0876, 0.8221, 0.0916], ["H", "1a", 0.144, 0.4423, 0.9166], ["H", "1a", 0.1381, 0.2045, 0.246], ["H", "1a", 0.2112, 0.6702, 0.8218], ["H", "1a", 0.3659, 0.9349, 0.3765], ["H", "1a", 0.4009, 0.7956, 0.2164], ["H", "1a", 0.3399, 0.6092, 0.566], ["H", "1a", 0.5264, 0.4488, 0.6917], ["H", "1a", 0.5815, 0.1161, 0.0889], ["H", "1a", 0.5817, 0.9933, 0.5308], ["H", "1a", 0.6956, 0.7085, 0.2798], ["H", "1a", 0.7547, 0.434, 0.4601], ["H", "1a", 0.7992, 0.8751, 0.9853], ["H", "1a", 0.8101, 0.1141, 0.3448], ["O", "1a", 0.1998, 0.911, 0.0569], ["O", "1a", 0.4908, 0.3787, 0.9547], ["O", "1a", 0.504, 0.4338, 0.1892], ["O", "1a", 0.8542, 0.6672, 0.1441], ["N", "1a", 0.7462, 0.2543, 0.0946], ["N", "1a", 0.7975, 0.5333, 0.8395], ["N", "1a", 0.9215, 0.4428, 0.9056], ["Cl", "1a", 0.2972, 0.1145, 0.7683]], "relaxed_in": "r²SCAN+rVV10", "starting_structure": "a measured one from the Crystallography Open Database"}, "ground_state": {"method": "r²SCAN+rVV10", "program": "dft", "energy_above_hull_meV_per_atom": 248, "magnetic_order": "none"}, "notes_on_the_results": {"notes": ["By Löwdin's projections, Cl's p orbital along the axis of Vzz holds 1.26 electrons, and the two across it 1.93 each on average. These counts move charge from anions to cations, so they compare only between sites with like neighbours, and to about 0.03 electron. In our tests such counts followed large changes of a gradient, but not always those of about 10%.", "Where the asymmetry is near 1, Vzz's sign and axis say little."]}, "run_times": {"this_property": ["r²SCAN+rVV10 single point with electric field gradients (44 atoms, 96 k-points): 22 s on 16 vCPUs (AMD EPYC).", "r²SCAN+rVV10 single point (44 atoms, 96 k-points): 36 s on 16 vCPUs (AMD EPYC).", "Together these used 15 vCPU-minutes."]}}